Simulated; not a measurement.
{"formula": "Zr2Ti2C3", "space_group": "C2/m", "property": "electron–phonon coupling and superconductivity", "method": {"name": "Harmonic phonons and their coupling to the electrons by linear response in r²SCAN, without spin–orbit coupling, and then the isotropic Eliashberg equations, with an assumed μ* of 0.13, the conventional value (arXiv:cond-mat/9604124), which we take at the phonons' root mean square energy", "program": "dft", "known_error": "In our tests on 39 superconductors it gave 0.3 to 5.5 times the measured transition temperature, and typically 1.3 times, on 20 its λ was typically 1.5 times the value inferred from experiment, and a few metals that hardly superconduct, or don't, got transitions of up to 12 K."}, "notes": ["The mesh of phonons stands for a supercell 13 Å wide. The electrons' smearing of 0.4 eV, with which the phonons were calculated, can hide a weak charge-density wave. For the sums over the Fermi surface, the phonons and their coupling were interpolated onto a much denser mesh.", "With an eighth of the points on the mesh for the Fermi surface, λ comes out within 1%. The full mesh's density of states is within 3% of the converged one. The phonons' own mesh wasn't refined. At q = (0, 0, 0.5), q = (0.5, 0.5, 0) and q = (1, 0, −0.5) in the reciprocal axes of the cell that is given, where a distortion would double the primitive cell, the phonons are merely interpolated, so an instability there could be missed.", "A transition temperature of zero means that none was found down to 0.1 K."], "structure": {"cell": {"a": 10.86, "b": 3.256, "c": 5.478, "beta": 104.39}, "sites": [["Zr", "4i", 0.3814, 0, 0.1364], ["Ti", "4i", 0.1438, 0, 0.3528], ["C", "2a", 0, 0, 0], ["C", "4i", 0.2504, 0, 0.7373]], "relaxed_in": "r²SCAN", "starting_structure": "a calculated one from the Alexandria database"}, "values": {"electron_phonon_coupling_lambda": 0.28, "lambda_by_the_element_that_moves": {"Zr": 0.09, "Ti": 0.08, "C": 0.11}, "three_lowest_branches_share_of_lambda_percent": 18, "most_strongly_coupled_share_of_the_zone_that_gives_half_of_lambda_percent": 43, "superconducting_temperature_K": 0.0, "superconducting_temperature_at_other_mu_star_K": {"0.10": 0, "0.16": 0}, "superconducting_temperature_anisotropic_K": 0.0, "sommerfeld_coefficient_with_phonon_enhancement_mJ_per_K2_per_mol_of_formula_units": 7.9, "states_of_both_spins_at_fermi_level_per_eV_per_atom": 0.37, "plasma_energy_eV": 3.5, "root_mean_square_fermi_speed_1e6_m_per_s": 0.4, "coupling_weighted_logarithmic_mean_phonon_energy_meV": 39, "coupling_weighted_root_mean_square_phonon_energy_meV": 48, "lambda_times_mean_square_phonon_energy_meV2": 650, "phonon_energy_below_which_half_of_lambda_lies_meV": 36, "highest_phonon_energy_meV": 81}, "ground_state": {"method": "r²SCAN", "program": "dft", "energy_above_hull_meV_per_atom": 15, "magnetic_order": "none"}, "run_times": {"this_property": ["r²SCAN single point (7 atoms, 120 k-points): 10 s on 4 vCPUs (Intel Xeon).", "r²SCAN single point (7 atoms, 972 k-points): 10 s on 16 vCPUs (Intel Xeon).", "r²SCAN relaxation (7 atoms, 432 k-points, 3 steps): 10 s on 16 vCPUs (Intel Xeon).", "r²SCAN DFPT electron–phonon coupling with its ground state, Boltzmann resistivity and Eliashberg equations (7 atoms, 432 k-points, 16-point q-mesh, 8,192-point fine k- and q-mesh): 44 min on 60 vCPUs (Intel Xeon).", "Together these used 44 vCPU-hours."]}}